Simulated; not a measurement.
{"formula": "IrPSeS3", "space_group": "C2/m", "property": "effective masses", "method": {"name": "r²SCAN+rVV10 without spin–orbit coupling or phonons, as the bare bands' conductivity masses, averaged over each edge's carriers at 300 K", "program": "The DFT code and BoltzTraP2 26.3.1", "known_error": "In our tests against HSE06 with spin–orbit coupling, r²SCAN's mean masses were 8% off for the electrons of 12 semiconductors and 13% off for the holes of nine, which were mostly too light."}, "notes": ["The layers lie in the ab plane.", "A carrier's mass is the harmonic mean over directions.", "The distance to the next band is the least at one k-point, among the states within 0.1 eV of the edge.", "Coordinates of k are in the reciprocal axes of the conventional cell.", "The remaining notes are on the crystal's structure and ground state.", "The gap in r²SCAN+rVV10 is typically 20 to 30% too narrow, by our tests."], "structure": {"cell": {"a": 11.474, "b": 7.393, "c": 5.896, "beta": 93.92}, "sites": [["Ir", "4g", 0, 0.2427, 0], ["P", "4i", 0.2068, 0, 0.8589], ["Se", "4i", 0.4001, 0, 0.7933], ["S", "4i", 0.1129, 0, 0.1641], ["S", "8j", 0.1431, 0.2364, 0.7251]], "relaxed_in": "r²SCAN+rVV10", "starting_structure": "a calculated one from the Open Quantum Materials Database"}, "values": {"electron_mass_mₑ": 0.92, "electron_masses_by_direction_mₑ": {"along b": 0.66, "at 17° from a": 0.77, "at 17° from the normal to the ab plane": 2.3}, "electron_mass_within_layers_mₑ": 0.73, "electron_density_of_states_mass_mₑ": 2.8, "effective_density_of_conduction_states_at_300_K_per_cm3": 1.2e+20, "conduction_bottom_at": "near k = (0.41, 0.52, −0.23)", "distance_to_the_next_conduction_band_eV": 0.28, "hole_mass_mₑ": 1.2, "hole_masses_by_direction_mₑ": {"along b": 0.62, "at 8° from a": 1.5, "at 8° from the normal to the ab plane": 4.5}, "hole_mass_within_layers_mₑ": 0.89, "hole_density_of_states_mass_mₑ": 2.4, "effective_density_of_valence_states_at_300_K_per_cm3": 9.3e+19, "valence_top_at": "near k = (0, 0.6, 0)", "distance_to_the_next_valence_band_eV": 0.14}, "ground_state": {"method": "r²SCAN+rVV10", "program": "dft", "energy_above_hull_meV_per_atom": 97, "magnetic_order": "none"}, "run_times": {"this_property": ["r²SCAN+rVV10 single point with band energies, 5 runs (12 atoms, 36 k-points): from 6 s (bands at 67 k-points) to 16 s (bands at 320 k-points) on 16 vCPUs (AMD EPYC), summing to 62 s.", "r²SCAN+rVV10 single point with band energies (12 atoms, 36 k-points, bands at 2 k-points): 8 s on 4 vCPUs (AMD EPYC).", "BoltzTraP2, band interpolation and Boltzmann transport (12 atoms, 6 bands, 552 irreducible k-points): 5 s on 4 vCPUs (AMD EPYC).", "Together these used 17 vCPU-minutes."]}}